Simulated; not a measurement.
{"formula": "Zr4GeC2", "space_group": "Cmcm", "property": "orbital make-up of the electronic states", "method": {"name": "r²SCAN, with Löwdin's projections of the states", "program": "our DFT code", "known_error": "In our tests on 61 crystals, our DFT code and VASP agreed within 0.05 eV on a centre and 1 point on a share nine times in ten, but another choice of orbitals often changes a share by 10 to 60% of itself, and typically moves a centre by 0.1 eV, or by 0.3 for an early metal's d and 0.7 for a metal's p."}, "notes": ["Our DFT code projects the states on free atoms' orbitals, made orthogonal by Löwdin's method, and our own script averages over energy, so counts and shares are approximate.", "A shell's centre is the mean energy of the middle 80% of its filled states, over all its element's atoms, and its marks are the means around their 10% and 90% points. Its count includes its share of the bonds, so a formally empty shell has one too.", "Energies are from the Fermi level, and states are counted down to −17 eV. A shell may have gaps between its marks, so its centre is a mean and needn't be a level. Weight in a distant band can pull a mark far out, and the centre too.", "Densities of states are of both spins, and are converged to about 5%, except beside narrow peaks and in dips. Those at the Fermi level are averaged over about 0.1 eV, so beside a steep edge they take in its tail.", "The rest of the states lies in shells that aren't named, such as most elements' outer s, or in no orbital, as between the atoms. Most metals' empty p shells aren't projected on, so their neighbours' counts and shares take in part of that weight."], "values": {"filled_shells": {"Zr 4d": {"electrons_per_atom": 2.9, "centre_eV": -2.4, "lower_mark_eV": null, "upper_mark_eV": -0.4}, "Ge 4s": {"electrons_per_atom": 1.3, "centre_eV": -8.89, "lower_mark_eV": -9.4, "upper_mark_eV": -6.8}, "Ge 4p": {"electrons_per_atom": 3.1, "centre_eV": -2.7, "lower_mark_eV": -4.4, "upper_mark_eV": -1.4}, "C 2p": {"electrons_per_atom": 3.3, "centre_eV": -2.94, "lower_mark_eV": -4.3, "upper_mark_eV": -2.0}}, "states_at_the_fermi_level_per_eV_per_atom": 0.43, "mean_states_per_eV_per_atom_in_ranges_from_the_fermi_level": {"−1.5 to 0 eV": 0.44, "−0.3 to 0 eV": 0.51, "0 to 0.3 eV": 0.4, "0 to 1.5 eV": 0.37}, "shares_at_the_fermi_level_percent": {"Zr 4d": 79, "C 2p": 8, "Ge 4p": 7, "the rest": 6}, "states_at_the_fermi_level_per_eV_per_atom_of_its_element": {"Zr 4d": 0.6, "Ge 4s": 0.009, "Ge 4p": 0.21, "C 2p": 0.12}}, "structure": {"cell": {"a": 3.461, "b": 11.269, "c": 11.752}, "sites": [["Zr", "4a", 0, 0, 0], ["Zr", "4c", 0, 0.4264, 0.25], ["Zr", "8f", 0, 0.2636, 0.6079], ["Ge", "4c", 0, 0.1084, 0.25], ["C", "8f", 0, 0.3638, 0.0612]], "relaxed_in": "r²SCAN", "starting_structure": "a calculated one from the Alexandria database"}, "ground_state": {"method": "r²SCAN", "program": "our DFT code", "energy_above_hull_meV_per_atom": 40, "magnetic_order": "none"}, "notes_on_the_results": {"notes": ["Part of Zr 4d lies far down, among the s bands, which pull its lower mark down to −7.2 eV, so that isn't given as a value.", "Within 1.5 eV of the Fermi level the density of states, per eV and atom and averaged over about 0.1 eV, is highest (0.63) at −0.50 eV. It stays above half of that from −1.23 to +0.38 eV. Within 1.5 eV of the Fermi level it is lowest (0.12) at the lower end of that range."]}, "run_times": {"this_property": ["Our DFT code, r²SCAN single point with density of states (14 atoms, 363 k-points, 2,400-point k-mesh for the density of states): 62 s on 16 vCPUs (AMD EPYC)."]}}